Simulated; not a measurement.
{"formula": "LiInTe2", "space_group": "I-42d", "property": "the gap in a hybrid that is tuned to an exact condition in this crystal", "method": {"name": "an optimally tuned hybrid, starting from the crystal as relaxed in r²SCAN+rVV10", "program": "Our DFT code; Quantum ESPRESSO 7.5 and the patched development version 8.0dev_s227 for the tuning; Wannier90 4.0.3", "run_in": "an optimally tuned hybrid with spin–orbit coupling", "in_general": "It is a PBE-based variant of Wing et al.'s hybrid (arXiv:2012.03278). Exact exchange has a share 1/ε∞ at long range. At short range it is tuned until removing an electron from a valence Wannier function costs its level's depth. Elements beyond Ni bring spin–orbit coupling. On 16 simple solids' measured cells, ours missed measured gaps by 0.13 eV on average, 0.4 at worst, allowing for omitted zero-point motion. Quantum ESPRESSO gives the energies, Wannier90 the function, pydefect the images' term and our DFT code the bands. Our own scripts find the share and the function's level and spread, and take spin–orbit coupling and off-mesh edges from a simpler hybrid.", "caveats": ["With r²SCAN's permittivity in place of a hybrid's, this version's gaps lay 0.1 eV under the published method's on average in 16 solids, and 0.3 eV under at most."]}, "notes": ["The crystal as relaxed in r²SCAN+rVV10 was calculated, with no atom moved, in a hybrid based on PBE whose share of exact exchange changes smoothly with the distance between electrons, from one value to another, and is half-way at 1.3 Å. That distance, set by a range parameter of 0.2 per bohr, is held fixed. Quantum ESPRESSO and Wannier90 tuned the share, and our DFT code gave the bands."], "values": {"band_gap_by_the_optimally_tuned_hybrid_in_eV": 2.52, "excess_of_the_least_direct_gap_over_the_band_gap_by_the_optimally_tuned_hybrid_in_eV": 0, "tuned_share_of_exact_exchange_at_short_range_in_%": 35.5, "spread_of_the_Wannier_function_that_it's_tuned_on_in_Å²": 2.87}, "structure": {"cell": {"a": 6.441, "c": 12.598}, "sites": [["Li", "4a", 0, 0, 0], ["In", "4b", 0, 0, 0.5], ["Te", "8d", 0.2422, 0.25, 0.125]], "relaxed_in": "r²SCAN+rVV10", "starting_structure": "a calculated one from the Materials Project"}, "notes_on_the_results": {"notes": ["At long range the share is 15.5%, the inverse of the electronic permittivity, which by perturbation theory in r²SCAN is 6.43, the mean of the principal values 6.30, 6.30 and 6.71.", "The share at short range was tuned on a Wannier function of the topmost isolated valence bands (5 per formula unit). Of the functions nearest to Te, which make up 92% of the levels near the valence top, it had the highest mean level in a first trial. Its centre is at Te, and its spread is 2.87 Å².", "In exact theory, taking an electron out of the highest filled level costs just that level's depth. A solid's bands are too spread out to show whether a hybrid obeys this, so it is asked of the function. In a cell of 40 atoms, with 0.30 eV added for the hole's periodic images, taking the electron out cost 0.14 eV more than the depth at a share of 26%, and 0.02 eV more than the depth at a share of 34%. A straight line through those gives the tuned share, 35.5%. An error of a tenth in the images' term would move that by 2.0 points.", "Band gap in the tuned hybrid, with spin–orbit coupling: 2.52 eV, direct, at Γ. Without the coupling the band gap is 2.83 eV."]}, "run_times": {"this_calculation": ["Our DFT code, r²SCAN DFPT permittivity and Born charges with their ground state (8 atoms, 75 k-points, further k-points of its own for the field's response): 1.9 min on 4 vCPUs (AMD EPYC 7R13).", "pydefect, image-charge correction: 2 s on 4 vCPUs (Intel Xeon).", "Our DFT code, PBE-based global hybrid single point with band energies (8 atoms, 32 k-points, bands at 2 k-points): 44 s on 16 vCPUs (AMD EPYC).", "Our DFT code, range-separated hybrid single point (8 atoms, 32 k-points): 27 s on 16 vCPUs (Intel Xeon).", "Our DFT code, r²SCAN+SOC single point with band energies (8 atoms, 3×3×3 k-mesh, with a search for the band edges over many further k-points): 14 s on 16 vCPUs (AMD EPYC).", "Our DFT code, PBE-based global hybrid+SOC single point (8 atoms, 32 k-points): 2.0 min on 16 vCPUs (AMD EPYC)."]}}